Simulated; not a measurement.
{"formula": "Ni2TiAl", "space_group": "Fm-3m", "property": "relaxed structure and ground state", "method": {"name": "r²SCAN", "program": "ABINIT 10.8.3", "in_general": "The crystal is relaxed with density functional theory in ABINIT, a plane-wave PAW code, using r²SCAN, a meta-GGA functional, with spin. DFT starts from a learned potential's guess (PET-MAD or PET-OMat) where that lies near the starting structure, and from the starting structure too where the guess goes far. A few collinear magnetic orders are tried wherever a moment survives, and the relaxation keeps the starting symmetry unless such an order lowers it. All this is at 0 K, for perfectly ordered crystals, without zero-point energy, spin–orbit coupling, a Hubbard U or long-range dispersion forces. ABINIT's PAW files are the JTH set, which was made with PBE."}, "values": {"volume_Å3_per_atom": 12.57, "density_g_per_cm3": 6.35, "formation_energy_eV_per_atom": -0.634, "band_gap_eV": 0.0, "magnetic_order": "none"}, "structure": {"cell": {"a": 5.858}, "sites": [["Ni", "8c", 0.25, 0.25, 0.25], ["Ti", "4a", 0, 0, 0], ["Al", "4b", 0.5, 0.5, 0.5]], "relaxed_in": "r²SCAN", "starting_structure": "a calculated one from the Materials Project", "before_relaxation": {"space_group": "Fm-3m", "cell": {"a": 5.845}, "sites": [["Ni", "8c", 0.25, 0.25, 0.25], ["Ti", "4a", 0, 0, 0], ["Al", "4b", 0.5, 0.5, 0.5]]}}, "notes_on_the_results": {"notes": ["Relaxed Ni₂TiAl: space group Fm-3m, 4 atoms in the primitive cell, 12.57 Å³ per atom, 6.35 g/cm³", "Neighbours: Ni has 4 Al at 2.54 Å, 4 Ti at 2.54 Å and 6 Ni at 2.93 Å. Ti has 8 Ni at 2.54 Å and 6 Al at 2.93 Å. Al has 8 Ni at 2.54 Å and 6 Ti at 2.93 Å.", "Formation energy: −0.634 eV per atom, from ferromagnetic fcc Ni (space group Fm-3m), ω-Ti (space group P6/mmm, lower in r²SCAN than its usual form) and fcc Al (space group Fm-3m).", "Magnetism: no moments. No lower state came from starting with parallel or opposed spins.", "Band gap (r²SCAN): none, so it is a metal. The density of states at the Fermi level, averaged over about 0.1 eV, is 0.84 per eV per atom."]}, "run_times": {"this_calculation": ["ABINIT, r²SCAN single point, 15 runs (light settings): from 41 s (4 atoms, 8×8×8 k-mesh) to 14 min (8 atoms, 256 k-points, spin-polarised) on 16 vCPUs, summing to 81 min.", "The learned potential PET-OMat, finite-difference Hessian to precondition DFT's relaxation, 2 runs (4 atoms): 13 to 14 s each on 4 vCPUs (Intel Xeon).", "ABINIT, r²SCAN relaxation, 2 runs (4 atoms): 90 s (7×7×7 k-mesh, 2 steps) and 1.8 min (13×13×13 k-mesh, 1 step) on 16 vCPUs.", "ABINIT, r²SCAN single point with band energies (4 atoms, 1,024 k-points, bands at 96 k-points): 73 s on 16 vCPUs (Intel Xeon).", "Together these used 23 vCPU-hours."]}}